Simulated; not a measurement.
{"material": "InAs₀.₈₇₅Sb₀.₁₂₅/ZnTe on InAs(110)", "family": "junctions between semiconductors of different families", "design": {"substrate": "InAs", "face": "110", "first": "InAs0.875Sb0.125", "second": "ZnTe"}, "junction": "InAs₀.₈₇₅Sb₀.₁₂₅/ZnTe on InAs(110)", "substrate": "InAs", "face": "110", "method": "VASP. Each layer is strained to the substrate's lattice and relaxed in r²SCAN+rVV10. Its band edges are HSE06's, plus the shift that spin–orbit coupling gives the valence edge in r²SCAN. A superlattice of the two, relaxed in r²SCAN, lines them up. An alloy's conduction edge is the centre of its lowest unfolded valley. Its valence edge comes from the centre of its cell's three top levels, split again by the standard three-band formula, with its parents' calculated splitting under this strain and the cell's own strength of spin–orbit coupling.", "check_against_measurements": {"summary": "Against 14 measured junctions between families, the barrier for holes missed by 0.38 eV on average and by up to 0.75. Ten have germanium or its tin alloy as one side, six of them from one laboratory, and all ten steps came out too large in size. Only two join a III–V to a II–VI, and both came out about 0.2 eV too small. The other two, with silicon and copper chloride, came out 0.6 eV too small, and silicon-rich layers were left out of these rules after that was seen. Ten were measured on (001), where the offset depends on the interface's make-up, and all were calculated on (110). Barriers for electrons missed by 0.34 on average, their changes were no better than predicting none, and the gaps weren't scored.", "properties": {"barrier for holes": {"bar": "missed, with values 0.38 eV off on average against a bar of 0.34, though its error in a change is 0.17 where predicting no change has 0.49", "least_change_taken_as_resolved": "0.65 eV"}}, "failed": {"barrier for electrons": "an error in a change of 0.34 eV, against a bar of 0.17 and 0.33 for predicting no change"}}, "limits": "The atoms are at rest and the interfaces abrupt. Each layer is taken as coherent and uniform, whether or not it could be grown so. This method's gaps are mostly too small, by up to about 0.3 eV in cubic III–V compounds, 0.5 in cubic II–VI ones and 0.9 in ZnO, so it can close a narrow gap that is really open. Real interfaces between families mix and dope each other, which is left out. Against the centre of the top levels in cells of 256 atoms, in r²SCAN without spin–orbit coupling, an alloy's valence edge was mostly within 0.04 eV, but up to 0.12 too low in alloys of very unlike anions, whose highest, partly localised level lay up to 0.18 above it. The small cell also mixes the valleys, so the conduction edge can lie 0.3 eV above the cell's lowest level, and is then uncertain by about 0.1.", "definition": "A barrier is the step in energy that a carrier meets in passing from the first layer into the second, as the mean of the superlattice's two interfaces. For electrons it is the second layer's conduction edge less the first's, and for holes the first layer's valence edge less the second's.", "barriers_eV": {"HSE06": {"electrons": 1.533, "holes": 0.453}, "HSE06 with spin–orbit coupling": {"electrons": 1.533, "holes": 0.305}}, "alignment_as_calculated": "of type I, with both carriers in the first layer, though its smaller barrier is near enough to zero for the method's error to change the type", "first_layer": {"material": "InAs0.875Sb0.125", "cell": "one special quasirandom structure of 32 atoms", "unstrained_a_by_Vegards_law_A": 6.141, "mean_strain_in_plane_percent": -0.9, "strain_along_growth_axis_percent": 0.76, "mean_tensile_stress_in_plane_GPa": -1.0, "mean_bond_lengths_A": {"In–As": 2.635, "In–Sb": 2.763}, "band_gap_eV": {"HSE06": 0.279, "HSE06 with spin–orbit coupling": 0.151}, "HSE06_valleys_above_conduction_edge_eV": {"Γ": [0.0], "L": [1.22, 1.21, 1.06, 1.06], "X": [1.72, 1.72, 1.63], "Δ": [1.78, 1.77, 1.68]}, "splitting_of_top_two_valence_bands_from_its_parents_under_this_strain_eV": 0.064, "small_cells_own_highest_level_above_the_valence_edge_eV": 0.001, "structure_before_relaxing": {"cell_A": [[8.607, 0.0, 0.0], [0.0, 12.172, 0.0], [0.0, 0.0, 8.732]], "symbols": ["In", "As", "In", "As", "In", "As", "In", "As", "In", "As", "In", "As", "In", "As", "In", "As", "In", "As", "In", "As", "In", "Sb", "In", "As", "In", "As", "In", "As", "In", "As", "In", "Sb"], "positions_A": [[0.0, 0.0, 1.091], [0.0, 1.522, 3.274], [2.152, 3.043, 3.274], [2.152, 4.564, 1.091], [0.0, 0.0, 5.457], [0.0, 1.522, 7.64], [2.152, 3.043, 7.64], [2.152, 4.564, 5.457], [0.0, 6.086, 1.091], [0.0, 7.608, 3.274], [2.152, 9.129, 3.274], [2.152, 10.65, 1.091], [0.0, 6.086, 5.457], [0.0, 7.608, 7.64], [2.152, 9.129, 7.64], [2.152, 10.65, 5.457], [4.303, 0.0, 1.091], [4.303, 1.522, 3.274], [6.455, 3.043, 3.274], [6.455, 4.564, 1.091], [4.303, 0.0, 5.457], [4.303, 1.522, 7.64], [6.455, 3.043, 7.64], [6.455, 4.564, 5.457], [4.303, 6.086, 1.091], [4.303, 7.608, 3.274], [6.455, 9.129, 3.274], [6.455, 10.65, 1.091], [4.303, 6.086, 5.457], [4.303, 7.608, 7.64], [6.455, 9.129, 7.64], [6.455, 10.65, 5.457]]}, "structure_after_relaxing": {"cell_A": [[8.607, 0.0, 0.0], [0.0, 12.172, 0.0], [0.0, 0.0, 8.751]], "symbols": ["In", "As", "In", "As", "In", "As", "In", "As", "In", "As", "In", "As", "In", "As", "In", "As", "In", "As", "In", "As", "In", "Sb", "In", "As", "In", "As", "In", "As", "In", "As", "In", "Sb"], "positions_A": [[0.007, 0.009, 1.1], [0.015, 1.541, 3.265], [2.147, 3.078, 3.268], [2.138, 4.583, 1.112], [0.086, 0.093, 5.469], [0.018, 1.539, 7.678], [2.068, 3.159, 7.667], [2.138, 4.587, 5.45], [0.013, 6.095, 1.106], [0.019, 7.57, 3.268], [2.138, 9.111, 3.279], [2.134, 10.614, 1.11], [-0.001, 6.118, 5.458], [0.018, 7.575, 7.672], [2.152, 9.134, 7.662], [2.125, 10.61, 5.455], [4.302, -0.075, 1.182], [4.289, 1.548, 3.256], [6.461, 3.055, 3.282], [6.47, 4.581, 1.111], [4.208, 0.01, 5.371], [4.292, 1.534, 7.673], [6.544, 3.134, 7.655], [6.47, 4.584, 5.451], [4.292, 6.071, 1.093], [4.283, 7.569, 3.267], [6.466, 9.03, 3.195], [6.477, 10.619, 1.112], [4.305, 6.094, 5.471], [4.284, 7.571, 7.673], [6.453, 9.056, 7.748], [6.472, 10.616, 5.457]]}}, "second_layer": {"material": "ZnTe", "cell": "four atoms", "unstrained_a_by_Vegards_law_A": 6.087, "mean_strain_in_plane_percent": -0.02, "strain_along_growth_axis_percent": 0.01, "mean_tensile_stress_in_plane_GPa": 0.0, "mean_bond_lengths_A": {"Zn–Te": 2.636}, "band_gap_eV": {"HSE06": 2.266, "HSE06 with spin–orbit coupling": 1.99}, "HSE06_valleys_above_conduction_edge_eV": {"Γ": [-0.0], "L": [0.41, 0.41, 0.41, 0.41], "Δ": [0.7, 0.7, 0.7], "X": [0.78, 0.78, 0.78]}, "r2SCAN_splitting_of_top_two_valence_bands_eV": 0.001, "structure_before_relaxing": {"cell_A": [[4.303, 0.0, 0.0], [0.0, 6.086, 0.0], [0.0, 0.0, 4.305]], "symbols": ["Zn", "Te", "Zn", "Te"], "positions_A": [[0.0, 0.0, 1.076], [0.0, 1.522, 3.228], [2.152, 3.043, 3.228], [2.152, 4.564, 1.076]]}, "structure_after_relaxing": {"cell_A": [[4.303, 0.0, 0.0], [0.0, 6.086, 0.0], [0.0, 0.0, 4.305]], "symbols": ["Zn", "Te", "Zn", "Te"], "positions_A": [[0.0, 0.0, 1.076], [0.0, 1.522, 3.228], [2.152, 3.043, 3.228], [2.152, 4.564, 1.076]]}}, "superlattice_before_relaxing": {"cell_A": [[8.607, 0.0, 0.0], [0.0, 12.172, 0.0], [0.0, 0.0, 34.72]], "symbols": ["In", "As", "In", "As", "In", "As", "In", "As", "In", "As", "In", "As", "In", "As", "In", "As", "In", "As", "In", "As", "In", "Sb", "In", "As", "In", "As", "In", "As", "In", "As", "In", "Sb", "In", "As", "In", "As", "In", "As", "In", "As", "In", "As", "In", "As", "In", "As", "In", "As", "In", "As", "In", "As", "In", "Sb", "In", "As", "In", "As", "In", "As", "In", "As", "In", "Sb", "Zn", "Te", "Zn", "Te", "Zn", "Te", "Zn", "Te", "Zn", "Te", "Zn", "Te", "Zn", "Te", "Zn", "Te", "Zn", "Te", "Zn", "Te", "Zn", "Te", "Zn", "Te", "Zn", "Te", "Zn", "Te", "Zn", "Te", "Zn", "Te", "Zn", "Te", "Zn", "Te", "Zn", "Te", "Zn", "Te", "Zn", "Te", "Zn", "Te", "Zn", "Te", "Zn", "Te", "Zn", "Te", "Zn", "Te", "Zn", "Te", "Zn", "Te", "Zn", "Te", "Zn", "Te", "Zn", "Te", "Zn", "Te"], "positions_A": [[0.007, 0.009, 1.1], [0.015, 1.541, 3.265], [2.147, 3.078, 3.268], [2.138, 4.583, 1.112], [0.086, 0.093, 5.469], [0.018, 1.539, 7.678], [2.068, 3.159, 7.667], [2.138, 4.587, 5.45], [0.013, 6.095, 1.106], [0.019, 7.57, 3.268], [2.138, 9.111, 3.279], [2.134, 10.614, 1.11], [8.606, 6.118, 5.458], [0.018, 7.575, 7.672], [2.152, 9.134, 7.662], [2.125, 10.61, 5.455], [4.302, 12.097, 1.182], [4.289, 1.548, 3.256], [6.461, 3.055, 3.282], [6.47, 4.581, 1.111], [4.208, 0.01, 5.371], [4.292, 1.534, 7.673], [6.544, 3.134, 7.655], [6.47, 4.584, 5.451], [4.292, 6.071, 1.093], [4.283, 7.569, 3.267], [6.466, 9.03, 3.195], [6.477, 10.619, 1.112], [4.305, 6.094, 5.471], [4.284, 7.571, 7.673], [6.453, 9.056, 7.748], [6.472, 10.616, 5.457], [0.007, 0.009, 9.851], [0.015, 1.541, 12.016], [2.147, 3.078, 12.019], [2.138, 4.583, 9.863], [0.086, 0.093, 14.22], [0.018, 1.539, 16.429], [2.068, 3.159, 16.418], [2.138, 4.587, 14.201], [0.013, 6.095, 9.857], [0.019, 7.57, 12.019], [2.138, 9.111, 12.03], [2.134, 10.614, 9.861], [8.606, 6.118, 14.209], [0.018, 7.575, 16.423], [2.152, 9.134, 16.413], [2.125, 10.61, 14.206], [4.302, 12.097, 9.933], [4.289, 1.548, 12.007], [6.461, 3.055, 12.033], [6.47, 4.581, 9.862], [4.208, 0.01, 14.122], [4.292, 1.534, 16.424], [6.544, 3.134, 16.406], [6.47, 4.584, 14.202], [4.292, 6.071, 9.844], [4.283, 7.569, 12.019], [6.466, 9.03, 11.946], [6.477, 10.619, 9.863], [4.305, 6.094, 14.222], [4.284, 7.571, 16.424], [6.453, 9.056, 16.499], [6.472, 10.616, 14.208], [8.607, 0.0, 18.578], [8.607, 1.522, 20.731], [2.152, 3.043, 20.731], [2.152, 4.564, 18.578], [8.607, 0.0, 22.883], [8.607, 1.522, 25.035], [2.152, 3.043, 25.035], [2.152, 4.564, 22.883], [8.607, 0.0, 27.187], [8.607, 1.522, 29.34], [2.152, 3.043, 29.34], [2.152, 4.564, 27.187], [8.607, 0.0, 31.492], [8.607, 1.522, 33.644], [2.152, 3.043, 33.644], [2.152, 4.564, 31.492], [8.607, 6.086, 18.578], [8.607, 7.608, 20.731], [2.152, 9.129, 20.731], [2.152, 10.65, 18.578], [8.607, 6.086, 22.883], [8.607, 7.608, 25.035], [2.152, 9.129, 25.035], [2.152, 10.65, 22.883], [8.607, 6.086, 27.187], [8.607, 7.608, 29.34], [2.152, 9.129, 29.34], [2.152, 10.65, 27.187], [8.607, 6.086, 31.492], [8.607, 7.608, 33.644], [2.152, 9.129, 33.644], [2.152, 10.65, 31.492], [4.303, 0.0, 18.578], [4.303, 1.522, 20.731], [6.455, 3.043, 20.731], [6.455, 4.564, 18.578], [4.303, 0.0, 22.883], [4.303, 1.522, 25.035], [6.455, 3.043, 25.035], [6.455, 4.564, 22.883], [4.303, 0.0, 27.187], [4.303, 1.522, 29.34], [6.455, 3.043, 29.34], [6.455, 4.564, 27.187], [4.303, 0.0, 31.492], [4.303, 1.522, 33.644], [6.455, 3.043, 33.644], [6.455, 4.564, 31.492], [4.303, 6.086, 18.578], [4.303, 7.608, 20.731], [6.455, 9.129, 20.731], [6.455, 10.65, 18.578], [4.303, 6.086, 22.883], [4.303, 7.608, 25.035], [6.455, 9.129, 25.035], [6.455, 10.65, 22.883], [4.303, 6.086, 27.187], [4.303, 7.608, 29.34], [6.455, 9.129, 29.34], [6.455, 10.65, 27.187], [4.303, 6.086, 31.492], [4.303, 7.608, 33.644], [6.455, 9.129, 33.644], [6.455, 10.65, 31.492]]}, "superlattice_after_relaxing": {"cell_A": [[8.607, 0.0, 0.0], [0.0, 12.172, 0.0], [0.0, 0.0, 34.72]], "symbols": ["In", "As", "In", "As", "In", "As", "In", "As", "In", "As", "In", "As", "In", "As", "In", "As", "In", "As", "In", "As", "In", "Sb", "In", "As", "In", "As", "In", "As", "In", "As", "In", "Sb", "In", "As", "In", "As", "In", "As", "In", "As", "In", "As", "In", "As", "In", "As", "In", "As", "In", "As", "In", "As", "In", "Sb", "In", "As", "In", "As", "In", "As", "In", "As", "In", "Sb", "Zn", "Te", "Zn", "Te", "Zn", "Te", "Zn", "Te", "Zn", "Te", "Zn", "Te", "Zn", "Te", "Zn", "Te", "Zn", "Te", "Zn", "Te", "Zn", "Te", "Zn", "Te", "Zn", "Te", "Zn", "Te", "Zn", "Te", "Zn", "Te", "Zn", "Te", "Zn", "Te", "Zn", "Te", "Zn", "Te", "Zn", "Te", "Zn", "Te", "Zn", "Te", "Zn", "Te", "Zn", "Te", "Zn", "Te", "Zn", "Te", "Zn", "Te", "Zn", "Te", "Zn", "Te", "Zn", "Te", "Zn", "Te"], "positions_A": [[0.001, -0.098, 1.241], [0.019, 1.534, 3.305], [2.147, 3.078, 3.233], [2.156, 4.479, 1.013], [0.082, 0.063, 5.487], [0.018, 1.518, 7.681], [2.074, 3.132, 7.634], [2.135, 4.574, 5.426], [0.008, 5.951, 1.182], [0.02, 7.55, 3.246], [2.144, 9.104, 3.233], [2.153, 10.589, 1.062], [8.605, 6.112, 5.452], [0.018, 7.558, 7.667], [2.154, 9.111, 7.639], [2.12, 10.577, 5.431], [4.302, 12.083, 1.198], [4.285, 1.54, 3.25], [6.46, 3.04, 3.272], [6.45, 4.482, 1.061], [4.208, -0.032, 5.344], [4.294, 1.499, 7.647], [6.542, 3.108, 7.63], [6.475, 4.568, 5.438], [4.294, 5.968, 1.205], [4.283, 7.554, 3.289], [6.461, 9.018, 3.102], [6.454, 10.593, 1.005], [4.307, 6.073, 5.484], [4.285, 7.552, 7.675], [6.452, 9.039, 7.714], [6.476, 10.573, 5.401], [0.007, -0.017, 9.846], [0.014, 1.508, 12.011], [2.147, 3.044, 11.979], [2.139, 4.557, 9.831], [0.084, 0.078, 14.232], [0.026, 1.485, 16.455], [2.079, 3.075, 16.292], [2.139, 4.572, 14.145], [0.012, 6.069, 9.847], [0.018, 7.545, 12.01], [2.139, 9.087, 11.989], [2.136, 10.594, 9.831], [8.606, 6.1, 14.211], [0.028, 7.493, 16.459], [2.153, 9.028, 16.267], [2.127, 10.599, 14.152], [4.302, 12.076, 9.922], [4.29, 1.515, 12.006], [6.462, 3.025, 11.989], [6.469, 4.557, 9.832], [4.207, 0.008, 14.152], [4.288, 1.458, 16.505], [6.539, 3.024, 16.257], [6.471, 4.567, 14.142], [4.292, 6.048, 9.842], [4.286, 7.547, 12.012], [6.467, 9.015, 11.922], [6.476, 10.596, 9.833], [4.307, 6.077, 14.22], [4.276, 7.491, 16.451], [6.455, 8.935, 16.395], [6.469, 10.601, 14.187], [8.617, 0.1, 18.459], [8.604, 1.53, 20.705], [2.149, 3.042, 20.756], [2.138, 4.645, 18.657], [8.606, 0.024, 22.879], [8.607, 1.544, 25.04], [2.151, 3.064, 25.06], [2.153, 4.579, 22.901], [8.606, 0.03, 27.202], [8.607, 1.561, 29.354], [2.15, 3.088, 29.371], [2.15, 4.595, 27.207], [8.607, 0.027, 31.499], [8.601, 1.577, 33.64], [2.15, 3.114, 33.736], [2.15, 4.595, 31.534], [8.62, 6.194, 18.507], [8.605, 7.623, 20.74], [2.148, 9.131, 20.758], [2.13, 10.671, 18.612], [8.608, 6.101, 22.887], [8.607, 7.627, 25.043], [2.151, 9.151, 25.053], [2.153, 10.675, 22.897], [8.606, 6.116, 27.201], [8.608, 7.635, 29.354], [2.15, 9.162, 29.374], [2.15, 10.675, 27.211], [8.606, 6.114, 31.504], [8.604, 7.685, 33.629], [2.15, 9.236, 33.769], [2.15, 10.678, 31.535], [4.306, -0.008, 18.618], [4.308, 1.535, 20.76], [6.459, 3.06, 20.735], [6.468, 4.649, 18.61], [4.303, 0.027, 22.916], [4.302, 1.546, 25.066], [6.455, 3.065, 25.054], [6.454, 4.582, 22.892], [4.301, 0.026, 27.217], [4.301, 1.565, 29.355], [6.456, 3.088, 29.374], [6.455, 4.594, 27.207], [4.301, 0.025, 31.487], [4.308, 1.584, 33.611], [6.455, 3.135, 33.768], [6.455, 4.594, 31.543], [4.289, 6.168, 18.48], [4.305, 7.623, 20.712], [6.46, 9.134, 20.796], [6.487, 10.675, 18.658], [4.302, 6.108, 22.876], [4.302, 7.629, 25.038], [6.455, 9.146, 25.067], [6.453, 10.677, 22.923], [4.301, 6.115, 27.197], [4.301, 7.635, 29.354], [6.455, 9.152, 29.363], [6.455, 10.676, 27.213], [4.303, 6.114, 31.507], [4.306, 7.685, 33.636], [6.456, 9.247, 33.718], [6.454, 10.685, 31.501]]}, "run_times": ["r²SCAN+rVV10 relaxation of a strained layer in VASP, 2 runs (4 to 32 atoms): 70 to 2,183 s each on 16 vCPUs (AMD EPYC).", "r²SCAN and HSE06 levels of a strained layer in VASP, 2 runs (4 to 32 atoms): 178 to 3,492 s each on 16 vCPUs (AMD EPYC).", "r²SCAN levels of a strained layer, without and with spin–orbit coupling, in VASP, 2 runs (4 to 32 atoms): 76 to 1,208 s each on 16 vCPUs (AMD EPYC, Intel Xeon).", "r²SCAN relaxation of the superlattice in VASP (128 atoms): 2,710 s on 60 vCPUs (Intel Xeon)."]}